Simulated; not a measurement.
{"material": "amorphous SiO₂/largely crystalline HfO₂ with an oxide layer of 50% Ag and 50% Ge", "family": "dipole layers between amorphous silica and largely crystalline hafnia", "design": {"dopant": "Ag", "codopant": "Ge", "share": 50}, "added_cations_1e14_per_cm2": {"Ag": 3.63, "Ge": 3.63}, "method": "Learned potentials made this structure. NEP89 quenched the two films, and PET-MAD relaxed them, and then, with every mass set to 25 u, melted the middle of the stack at 5000 K, held it at 3200 K for 4.5 ps, cooled it to 1400 K in 9 ps and then to 100 K, and relaxed it. r²SCAN at 500 eV (PAW, Γ point, dipole correction) then relaxed it for up to 12 steps, towards 0.12 eV/Å. Atoms tagged 0 stayed where the potentials put them, and those tagged 2 moved as one body. The undoped stacks' and crystalline oxides' values were calculated beforehand in the DFT code, with the same PAW files. A threshold shift is the vacuum step of a blank, which is the same stack with a layer of HfO₂, less this stack's.", "check_against_measurements": "This method missed its check: for six elements, differences between mean shifts were 0.32 V off, where 0.25 was allowed and predicting no change gives 0.44. That supports a large change's direction, and not its size. The other quantities are unchecked. No measured shift was compared for Ag. No measured shift was compared for Ge.", "limits": "There is no silicon channel, gate metal or fixed charge, and the layer was put at the interface by hand. The potentials have no explicit long-range electrostatics. PET-MAD's energies favour large dipoles more than r²SCAN's do, so it probably exaggerates differences between layers. The slab's free faces can set its gap. The melt's height is fixed by an assumed volume for each oxide, which the added thickness mostly repeats.", "note": "This is one small glass. Its step scatters from glass to glass by 0.6 to 1.2 V, depending on the layer, so only the mean of many is a prediction. A state's shares are as the DFT code divides it among the atoms, and another division would give other shares.", "zero_of_the_shifts": "The blank only adds HfO₂ to HfO₂, which should shift nothing, yet its vacuum step lies 0.26 ± 0.05 V from that of the stack with no layer, for an unknown cause. So the zero of these shifts is unsure by about that much, and those from the blank were mostly more negative than the measured ones.", "threshold_shift_of_all_cells_V": {"mean": -0.768, "standard_error": 0.079, "cells": 123, "mean_from_the_stack_with_no_layer": -0.512}, "r2SCAN": {"vacuum_step_hafnia_less_silica_eV": -0.446, "slab_gap_eV": 2.611, "highest_filled_state_shares": {"O": 0.43, "Si": 0.0, "Hf": 0.04, "Ge": 0.0, "Ag": 0.53}, "lowest_empty_state_shares": {"O": 0.5, "Si": 0.04, "Hf": 0.1, "Ge": 0.1, "Ag": 0.27}, "threshold_shift_V": -0.725, "largest_force_left_eV_per_angstrom": 0.123, "dopants": {"Ag": {"effective_coordination_number": 3.15, "oxygen_bond_angstrom": 2.255, "share_of_its_oxygens_on_Si": 0.38, "share_of_its_oxygens_on_Hf": 0.77}, "Ge": {"effective_coordination_number": 4.29, "oxygen_bond_angstrom": 1.789, "share_of_its_oxygens_on_Si": 0.24, "share_of_its_oxygens_on_Hf": 0.76}}, "Si_O_Si_bridges": 43, "oxygens_on_one_Si": 11, "O_O_bonds": 0}, "structure_from_the_learned_potentials": {"cell_angstrom": [10.5, 10.5, 29.0], "elements": "O O O O O Si Si O O O O O O O Si O O Si O O O Si Si Si Si O O Si O O O Si O Si O O O O O O O Si O O O Si O Si O O Si Si O O Si O Si O O Si Si O O O Si O Si O O Si O Si Hf Hf Hf Hf Hf O O O O Hf O O Hf O Hf Hf Hf O O O O Hf O Hf O O O O O O O O O O O O O O O Hf Hf O Hf O Hf O O O Hf O Hf O O O O Hf O Hf O Hf Hf Hf O O O O O O O O O Hf O O O Ge Ag O Ge O O Ag Ag O Ag Ge O O O Ge", "tags": "111011110011111000011110100010110000011011011000010000010010110001100001212121212122212122111222111222212211211212212212111122111111212212212211111111111111111111", "positions_angstrom": [[2.664, 9.899, 13.238], [2.408, 8.225, 10.995], [3.471, 3.745, 12.22], [6.349, 4.383, 5.906], [6.946, 8.924, 9.488], [2.094, 8.538, 12.611], [2.888, 3.27, 10.798], [7.525, 7.415, 11.583], [3.03, 7.819, 6.259], [0.044, 4.913, 8.637], [10.389, 0.486, 9.783], [5.178, 0.297, 15.872], [8.092, 10.134, 11.53], [5.396, 5.666, 11.792], [1.033, 0.92, 10.825], [4.617, 9.996, 6.427], [5.6, 1.878, 5.913], [1.66, 4.864, 8.693], [2.139, 3.711, 7.661], [1.518, 2.44, 10.934], [7.749, 4.722, 11.368], [4.82, 4.472, 12.754], [2.474, 9.103, 9.613], [7.954, 4.515, 6.171], [6.789, 6.04, 11.032], [3.749, 8.804, 8.608], [10.024, 2.492, 7.592], [2.183, 3.877, 6.04], [5.933, 3.355, 13.001], [4.959, 3.397, 7.986], [0.139, 0.748, 12.196], [7.869, 3.138, 10.954], [3.728, 3.622, 5.61], [8.817, 10.15, 6.307], [9.662, 0.844, 5.575], [1.021, 2.878, 5.445], [1.15, 9.013, 8.605], [4.257, 5.158, 14.149], [6.519, 6.369, 9.455], [2.187, 6.271, 8.098], [2.42, 4.636, 10.078], [5.623, 1.802, 16.462], [5.723, 0.973, 8.385], [9.464, 8.487, 10.076], [2.354, 0.098, 10.317], [6.803, 7.678, 8.458], [1.872, 5.429, 5.632], [10.202, 9.527, 9.089], [5.679, 7.827, 7.289], [4.977, 3.204, 15.896], [5.149, 3.364, 6.358], [10.038, 2.383, 5.964], [9.385, 9.998, 7.808], [8.171, 4.303, 7.786], [5.798, 0.552, 6.803], [6.556, 2.685, 10.158], [9.48, 3.697, 8.534], [8.848, 3.365, 5.425], [8.278, 2.119, 12.276], [4.233, 8.568, 7.094], [7.991, 8.733, 10.729], [9.144, 3.067, 9.977], [7.244, 10.468, 6.424], [8.555, 5.945, 5.654], [9.135, 7.288, 6.374], [4.006, 2.35, 10.081], [5.326, 2.343, 9.154], [8.223, 7.359, 7.732], [0.26, 7.228, 6.551], [1.817, 6.752, 6.587], [8.934, 8.699, 5.572], [9.047, 0.579, 12.452], [1.024, 1.425, 23.139], [8.084, 8.339, 19.427], [3.618, 3.175, 22.054], [2.77, 6.56, 18.05], [8.866, 6.675, 22.031], [6.438, 3.447, 19.698], [2.502, 4.924, 21.759], [1.4, 2.168, 19.199], [7.747, 4.926, 21.746], [8.027, 6.74, 16.113], [4.989, 3.179, 23.528], [7.431, 10.17, 23.564], [6.283, 1.424, 23.15], [3.724, 6.648, 19.893], [3.619, 6.677, 22.052], [2.673, 3.044, 18.046], [8.864, 10.175, 22.03], [2.175, 3.173, 23.575], [4.227, 8.174, 17.911], [1.569, 4.832, 17.791], [9.064, 7.262, 14.522], [6.284, 4.925, 23.148], [10.233, 3.175, 23.506], [1.028, 4.923, 23.141], [4.266, 10.165, 19.932], [0.453, 9.041, 15.577], [0.444, 8.478, 12.792], [5.028, 1.431, 21.569], [5.029, 8.425, 21.567], [7.432, 6.675, 23.562], [2.174, 6.676, 23.568], [6.235, 7.167, 19.619], [7.748, 8.424, 21.743], [10.276, 1.428, 21.549], [8.876, 10.167, 19.899], [3.885, 3.112, 19.894], [10.276, 8.429, 21.551], [2.692, 7.208, 13.349], [6.395, 9.408, 18.583], [6.285, 8.423, 23.146], [5.225, 5.181, 16.155], [7.432, 3.176, 23.564], [1.027, 8.426, 23.139], [5.978, 7.099, 16.03], [3.617, 10.178, 22.051], [4.988, 10.178, 23.523], [9.026, 10.295, 13.896], [2.173, 10.176, 23.572], [10.138, 1.38, 19.267], [6.68, 1.891, 17.804], [0.171, 3.873, 16.096], [6.664, 5.15, 17.754], [10.234, 6.676, 23.505], [4.988, 6.677, 23.527], [8.849, 6.659, 19.975], [5.779, 9.047, 16.667], [1.306, 7.813, 17.993], [7.605, 3.314, 14.232], [1.714, 2.547, 16.327], [5.443, 5.205, 19.516], [8.865, 3.176, 22.031], [8.006, 3.576, 18.206], [2.5, 1.428, 21.756], [10.276, 4.924, 21.553], [4.158, 4.872, 17.958], [2.503, 8.429, 21.758], [5.026, 4.93, 21.568], [4.265, 1.713, 17.735], [10.232, 10.181, 23.505], [7.747, 1.425, 21.753], [9.009, 3.042, 19.854], [5.279, 1.702, 19.486], [7.099, 5.03, 15.095], [1.212, 5.11, 14.811], [9.14, 5.038, 16.963], [4.947, 8.528, 19.553], [1.802, 0.716, 15.064], [7.017, 1.918, 15.389], [9.916, 8.732, 14.181], [7.592, 8.926, 16.043], [9.533, 3.264, 14.616], [8.663, 0.467, 16.321], [4.246, 0.925, 13.714], [9.543, 2.434, 17.463], [0.126, 5.339, 19.384], [2.648, 5.972, 14.535], [9.121, 7.913, 17.672], [3.375, 6.414, 16.077], [0.16, 10.447, 17.892], [0.11, 8.842, 17.322]]}, "structure_after_r2SCAN": {"cell_angstrom": [10.5, 10.5, 29.0], "elements": "O O O O O Si Si O O O O O O O Si O O Si O O O Si Si Si Si O O Si O O O Si O Si O O O O O O O Si O O O Si O Si O O Si Si O O Si O Si O O Si Si O O O Si O Si O O Si O Si Hf Hf Hf Hf Hf O O O O Hf O O Hf O Hf Hf Hf O O O O Hf O Hf O O O O O O O O O O O O O O O Hf Hf O Hf O Hf O O O Hf O Hf O O O O Hf O Hf O Hf Hf Hf O O O O O O O O O Hf O O O Ge Ag O Ge O O Ag Ag O Ag Ge O O O Ge", "tags": "111011110011111000011110100010110000011011011000010000010010110001100001212121212122212122111222111222212211211212212212111122111111212212212211111111111111111111", "positions_angstrom": [[2.639, 9.872, 13.004], [2.334, 8.132, 10.914], [3.561, 3.816, 12.211], [6.349, 4.383, 5.906], [6.95, 8.942, 9.463], [2.06, 8.471, 12.522], [2.924, 3.28, 10.835], [7.52, 7.466, 11.576], [3.03, 7.819, 6.259], [0.044, 4.913, 8.637], [10.431, 0.483, 9.783], [5.291, 0.454, 15.972], [8.093, 10.185, 11.491], [5.411, 5.753, 11.776], [1.075, 0.898, 10.848], [4.617, 9.996, 6.427], [5.6, 1.878, 5.913], [1.66, 4.864, 8.693], [2.139, 3.711, 7.661], [1.588, 2.408, 11.01], [7.782, 4.781, 11.302], [4.889, 4.555, 12.764], [2.466, 9.083, 9.599], [7.954, 4.515, 6.171], [6.806, 6.087, 11.02], [3.749, 8.804, 8.608], [10.024, 2.492, 7.592], [2.183, 3.877, 6.04], [6.09, 3.543, 13.012], [4.959, 3.397, 7.986], [0.137, 0.746, 12.19], [7.873, 3.176, 10.962], [3.728, 3.622, 5.61], [8.817, 10.15, 6.307], [9.662, 0.844, 5.575], [1.021, 2.878, 5.445], [1.15, 9.013, 8.605], [4.353, 5.242, 14.172], [6.513, 6.385, 9.444], [2.187, 6.271, 8.098], [2.406, 4.613, 10.079], [5.729, 1.987, 16.538], [5.723, 0.973, 8.385], [9.458, 8.496, 10.074], [2.376, 0.066, 10.305], [6.803, 7.678, 8.458], [1.872, 5.429, 5.632], [10.202, 9.527, 9.089], [5.679, 7.827, 7.289], [5.094, 3.391, 15.991], [5.149, 3.364, 6.358], [10.038, 2.383, 5.964], [9.385, 9.998, 7.808], [8.171, 4.303, 7.786], [5.798, 0.552, 6.803], [6.564, 2.706, 10.159], [9.48, 3.697, 8.534], [8.848, 3.365, 5.425], [8.309, 2.169, 12.278], [4.233, 8.568, 7.094], [7.988, 8.773, 10.715], [9.144, 3.069, 9.974], [7.244, 10.468, 6.424], [8.555, 5.945, 5.654], [9.135, 7.288, 6.374], [4.016, 2.36, 10.081], [5.334, 2.347, 9.163], [8.223, 7.359, 7.732], [0.26, 7.228, 6.551], [1.817, 6.752, 6.587], [8.934, 8.699, 5.572], [9.044, 0.618, 12.43], [1.213, 1.638, 23.194], [8.243, 8.542, 19.512], [3.808, 3.388, 22.109], [2.935, 6.774, 18.074], [9.056, 6.888, 22.085], [6.609, 3.626, 19.739], [2.692, 5.137, 21.813], [1.572, 2.317, 19.221], [7.936, 5.139, 21.801], [8.16, 6.847, 16.226], [5.179, 3.392, 23.582], [7.621, 10.382, 23.619], [6.473, 1.636, 23.205], [3.906, 6.928, 19.941], [3.809, 6.89, 22.106], [2.833, 3.277, 18.128], [9.054, 10.388, 22.084], [2.365, 3.386, 23.63], [4.394, 8.358, 17.937], [1.74, 5.052, 17.861], [9.166, 7.32, 14.605], [6.473, 5.138, 23.202], [10.423, 3.388, 23.56], [1.218, 5.136, 23.195], [4.433, 10.35, 19.975], [0.5, 9.225, 15.552], [0.424, 8.434, 12.775], [5.218, 1.644, 21.623], [5.218, 8.638, 21.622], [7.622, 6.888, 23.616], [2.364, 6.888, 23.622], [6.41, 7.35, 19.665], [7.938, 8.637, 21.798], [10.465, 1.641, 21.604], [9.064, 10.374, 19.945], [4.053, 3.327, 19.945], [10.466, 8.642, 21.606], [2.744, 7.218, 13.301], [6.564, 9.584, 18.655], [6.475, 8.636, 23.2], [5.355, 5.352, 16.19], [7.621, 3.389, 23.618], [1.217, 8.639, 23.193], [6.141, 7.258, 16.125], [3.806, 10.391, 22.105], [5.177, 10.391, 23.577], [9.015, 10.322, 13.867], [2.363, 10.389, 23.626], [10.3, 1.56, 19.321], [6.803, 2.034, 17.868], [0.275, 4.028, 16.124], [6.844, 5.331, 17.797], [10.424, 6.889, 23.56], [5.177, 6.89, 23.582], [9.008, 6.86, 20.034], [5.963, 9.204, 16.751], [1.483, 8.025, 17.915], [7.704, 3.448, 14.271], [1.872, 2.803, 16.405], [5.637, 5.391, 19.57], [9.054, 3.389, 22.086], [8.151, 3.723, 18.249], [2.69, 1.64, 21.81], [10.466, 5.136, 21.608], [4.332, 5.112, 18.025], [2.692, 8.642, 21.812], [5.216, 5.143, 21.622], [4.392, 1.903, 17.795], [10.421, 10.394, 23.559], [7.937, 1.638, 21.807], [9.195, 3.232, 19.883], [5.416, 1.882, 19.542], [7.232, 5.154, 15.169], [1.31, 5.25, 14.863], [9.303, 5.184, 17.028], [5.082, 8.682, 19.61], [1.471, 0.841, 15.597], [7.11, 2.087, 15.461], [9.949, 8.802, 14.177], [7.763, 9.086, 16.091], [9.637, 3.394, 14.658], [8.76, 0.633, 16.362], [3.905, -0.028, 14.461], [9.667, 2.564, 17.493], [0.317, 5.574, 19.444], [2.765, 6.066, 14.563], [9.265, 8.063, 17.735], [3.507, 6.571, 16.08], [0.303, 10.619, 17.885], [0.214, 9.004, 17.322]]}, "run_times": ["melt and quench of 2 cells with the learned potential PET-MAD, 64 runs (162 atoms): 2,078 to 6,622 s each on 4 vCPUs (AMD EPYC, Intel Xeon).", "r²SCAN relaxation, 127 runs (162 atoms): 109 to 910 s each on 16 vCPUs (AMD EPYC, Intel Xeon).", "HSE06 single point, 3 runs (162 atoms): 580 to 706 s each on 16 vCPUs (AMD EPYC)."]}